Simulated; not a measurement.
{"formula": "Ti2TaZn3", "space_group": "P4/mmm", "property": "a calculation that gave no result", "of": {"calculation": "magnetocrystalline anisotropy", "settings": {"functional": "r2SCAN", "self-consistent": false}}, "method": {"name": "magnetocrystalline anisotropy, for the crystal as relaxed in r²SCAN", "program": "dft"}, "notes": ["The remaining notes are on the crystal's structure and ground state.", "r²SCAN can give a metal moments that are too large, or that the real one lacks, and can choose the wrong order."], "caution": "The crystal's structure or ground state is in some doubt; see the notes after the results.", "structure": {"cell": {"a": 2.824, "c": 11.648}, "sites": [["Ti", "2g", 0, 0, 0.3341], ["Ta", "1a", 0, 0, 0], ["Zn", "1d", 0.5, 0.5, 0.5], ["Zn", "2h", 0.5, 0.5, 0.1694]], "relaxed_in": "r²SCAN", "starting_structure": "a calculated one from the Alexandria database"}, "ground_state": {"method": "r²SCAN", "program": "dft", "energy_above_hull_meV_per_atom": 46, "magnetic_order": "antiferromagnetic", "kind_of_order_is_decided_in_this_method": false}, "notes_on_the_results": {"notes": ["The anisotropy is not settled, since the spins' response to spin–orbit coupling could not be solved.", "The remaining notes are on the crystal's structure and ground state.", "The magnetic order is undecided, since the lowest states are too close to rank with confidence."]}, "run_times": {"this_calculation": ["r²SCAN single point with force-theorem magnetic anisotropy, stopped by an error (12 atoms, 196 k-points, spin-polarised): 31 s on 16 vCPUs (AMD EPYC)."]}}